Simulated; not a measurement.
{"formula": "Rb2KPuF6", "space_group": "P2_1/c", "property": "magnetic ground state among collinear orders", "method": {"name": "r²SCAN", "program": "dft", "known_error": "On compounds of Ce, Yb and the actinides in our tests, it told rightly whether a magnet has a net moment or is an antiferromagnet in 29 of 41, and gave moments to 30 of 43 that have no magnetic order."}, "notes": ["The moments are spins alone, and a site's is that within a sphere whose radius is about 0.4 of its atom's shortest bond.", "The values with spin–orbit coupling rest on a further run, with no atom moved and the spins started along c. All the others leave it out. A small change in an actinide's spin doesn't show that the coupling matters little.", "A partly filled 5f shell has several states in r²SCAN, and a calculation can end in one that is up to 0.1 eV per atom above the lowest, with another gap and another ranking of the magnetic orders.", "The moments on plutonium are the spins alone, without the orbital moment, which opposes the spin and is usually as large or larger. The real moments on plutonium, and their order, may be quite different, or they may vanish. With five 5f electrons plutonium's real moment is about 1 μB at most, and with six it is zero, so a larger spin here doesn't mean a larger real moment.", "r²SCAN puts the filled 5f levels of plutonium too high and the empty ones too low, so the real gap may be much wider than r²SCAN's, as it was by 1.5 to 2 eV in our tests of three dioxides.", "With spin–orbit coupling a gap in r²SCAN is usually too narrow, so it needn't be nearer the real one than the gap without."], "caution": "Some of these results are doubtful; see the notes after them.", "values": {"magnetic_order": "ferromagnetic", "kind_of_order_is_decided_in_this_method": false, "net_moment_μB_per_formula_unit": 5.0, "magnetisation_T": 0.28, "site_moments_μB": {"Pu": 4.37}, "with_spin_orbit": {"sizes_of_spin_moments_μB": {"Pu": 4.22}, "net_spin_moment_μB_per_formula_unit": 4.86}, "without_it_on_the_same_k_points": {"sizes_of_spin_moments_μB": {"Pu": 4.37}, "net_spin_moment_μB_per_formula_unit": 5.0}, "list_of_orders": [{"order": "spins opposed in all of the Pu–Pu pairs at 6.56 Å, none at 6.62 Å and none at 6.77 Å", "energy_meV_per_magnetic_atom": -0.1}, {"order": "spins opposed in none of the Pu–Pu pairs at 6.56 Å, half at 6.62 Å and all at 6.77 Å", "energy_meV_per_magnetic_atom": -0.1}, {"order": "spins opposed in none of the Pu–Pu pairs at 6.56 Å, half at 6.62 Å and none at 6.77 Å", "energy_meV_per_magnetic_atom": -0.1}, {"order": "spins opposed in all of the Pu–Pu pairs at 6.56 Å, half at 6.62 Å and all at 6.77 Å", "energy_meV_per_magnetic_atom": -0.1}, {"order": "parallel spins", "energy_meV_per_magnetic_atom": 0}]}, "structure": {"cell": {"a": 6.56, "b": 6.774, "c": 11.381, "beta": 124.69}, "sites": [["Rb", "4e", 0.2312, 0.0495, 0.7492], ["K", "2a", 0, 0, 0], ["Pu", "2d", 0.5, 0, 0.5], ["F", "4e", 0.1735, 0.1923, 0.4465], ["F", "4e", 0.2515, 0.7301, 0.4386], ["F", "4e", 0.3733, 0.0509, 0.2664]], "relaxed_in": "r²SCAN", "starting_structure": "a calculated one from the Alexandria database"}, "ground_state": {"method": "r²SCAN", "program": "dft", "energy_above_hull_meV_per_atom": 29}, "notes_on_the_results": {"notes": ["By their coarse meshes of k-points, the list's energies can be several meV off.", "The lowest orders that were compared lie within 1 meV per magnetic atom of each other, so in this method the crystal would order only below about 10 K, if at all, unless other pairs of spins couple more strongly.", "The magnetic order is undecided, since the lowest states are too close to rank with confidence. One of them has opposed spins and no net moment, and the values are for another.", "This is the lowest state found from eight collinear starts. The list's distances and energies, per Pu, are from rougher runs with fewer k-points, on the structure relaxed from parallel spins. The differences below zero are too small for those runs to tell, and the lowest had no final run. The list leaves out further states, from 0.0 up.", "A run with spin–orbit coupling can settle in several states, so it was started both afresh and from the saved density of a run without the coupling. The start from the density gives the values with the coupling, since it ended 24 meV per Pu atom below the fresh start, which had a gap of 1.11 eV. These starts can't rule out a still lower state. Each run that read the density was on the DFT code, and its time includes a repeat of the run that saved it."]}}